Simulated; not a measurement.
{"formula": "In2SnTe", "space_group": "I-42d", "property": "orbital make-up of the electronic states", "method": {"name": "r²SCAN+rVV10, with Löwdin's projections of the states", "program": "our DFT code", "known_error": "In our tests on 61 crystals, our DFT code and VASP agreed within 0.05 eV on a centre and 1 point on a share nine times in ten, but another choice of orbitals often changes a share by 10 to 60% of itself, and typically moves a centre by 0.1 eV, or by 0.3 for an early metal's d and 0.7 for a metal's p."}, "notes": ["Our DFT code projects the states on free atoms' orbitals, made orthogonal by Löwdin's method, and our own script averages over energy, so counts and shares are approximate.", "A shell's centre is the mean energy of the middle 80% of its filled states, over all its element's atoms, and its marks are the means around their 10% and 90% points. Its count includes its share of the bonds, so a formally empty shell has one too.", "Energies are from the valence-band top, and states are counted down to −17 eV. A shell may have gaps between its marks, so its centre is a mean and needn't be a level. Weight in a distant band can pull a mark far out, and the centre too.", "The shares of the highest filled and the lowest empty state are means over any states that are degenerate with them. Those within 0.3 eV can differ, since a flatter band nearby can outweigh that state.", "The rest of the states lies in shells that aren't named, such as most elements' outer s, or in no orbital, as between the atoms.", "These states are calculated without spin–orbit coupling, which would split In 5p, Sn 5p and Te 5p, and could mix or swap the make-up of the band edges.", "The remaining notes are on the crystal's structure and ground state.", "With spin–orbit coupling a gap in r²SCAN+rVV10 is usually too narrow, so it needn't be nearer the real one than the gap without."], "caution": "Some of these results are doubtful; see the notes after them.", "structure": {"cell": {"a": 6.566, "c": 13.314}, "sites": [["In", "8d", 0.2298, 0.25, 0.125], ["Sn", "4a", 0, 0, 0], ["Te", "4b", 0, 0, 0.5]], "relaxed_in": "r²SCAN+rVV10", "starting_structure": "a calculated one from the Alexandria database"}, "values": {"filled_shells": {"In 5s": {"electrons_per_atom": 1.2, "centre_eV": -5.53, "lower_mark_eV": -8.9, "upper_mark_eV": -2.2}, "In 5p": {"electrons_per_atom": 1.8, "centre_eV": null, "lower_mark_eV": null, "upper_mark_eV": -0.7}, "Sn 5s": {"electrons_per_atom": 1.3, "centre_eV": -7.28, "lower_mark_eV": -8.4, "upper_mark_eV": -3.8}, "Sn 5p": {"electrons_per_atom": 2.8, "centre_eV": -2.09, "lower_mark_eV": -5.6, "upper_mark_eV": -0.5}, "Te 5s": {"electrons_per_atom": 1.7, "centre_eV": -11.52, "lower_mark_eV": -12.1, "upper_mark_eV": -9.0}, "Te 5p": {"electrons_per_atom": 4.3, "centre_eV": -3.03, "lower_mark_eV": -5.5, "upper_mark_eV": -1.2}}, "shares_within_0.3_eV_of_the_valence_band_top_percent": {"Sn 5p": 45, "Te 5p": 26, "In 5p": 25, "In 5s": 3, "the rest": 2}, "shares_within_0.3_eV_of_the_conduction_band_bottom_percent": {"In 5s": 48, "Sn 5s": 17, "Te 5s": 12, "In 5p": 11, "Te 5p": 6, "Sn 5p": 6, "the rest": 1}, "shares_of_the_highest_filled_state_percent": {"Sn 5p": 44, "Te 5p": 30, "In 5p": 24, "the rest": 2}, "shares_of_the_lowest_empty_state_percent": {"In 5s": 55, "Sn 5s": 20, "Te 5s": 14, "In 5p": 10, "the rest": 1}}, "ground_state": {"method": "r²SCAN+rVV10", "program": "our DFT code", "energy_above_hull_meV_per_atom": 21, "magnetic_order": "none"}, "notes_on_the_results": {"notes": ["Part of In 5p lies far down, among the s bands, which pull its lower mark down to −9.5 eV, and can pull its centre too, which comes out at −3.21 eV, so neither is given as a value.", "At the conduction-band bottom the band is so light that few k-points lie near it, so the shares within 0.3 eV of it may be off by 10 points.", "The remaining notes are on the crystal's structure and ground state.", "In r²SCAN+rVV10, a gap as narrow as this crystal's is often half the real one, or less."]}, "run_times": {"this_property": ["Our DFT code, r²SCAN+rVV10 single point with density of states (8 atoms, 5×5×5 k-mesh, 10×10×10 k-mesh for the density of states): 43 s on 16 vCPUs (Intel Xeon)."]}}